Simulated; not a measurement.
{"film": "amorphous Ga–Zn oxide (Ga:Zn = 1:2)", "defect": "one added H", "method": "Plane-wave PAW DFT in VASP 6.6.1, with the potentials In_d, Ga_d_GW, Zn, O and H, at 450 eV, in a periodic amorphous cell of about 72 metal atoms, made self-consistent at the one k-point (¼, ¼, ¼). Each run begins with a rough one in PBEsol, which in a charged cell gives a BRMIX warning, as it starts from neutral atoms. Every run is a single point at a structure that r²SCAN relaxed in our DFT code, in a cell that a learned potential had quenched. A defect's structure is a minimum from a search about one site. It needn't be the lowest there, nor its charge the stable one. The cell has one defect for about 100 O, and a uniform background cancels any charge. Its O are matched to the perfect film's by the least movement, which also names any vacant site, and a distance from the defect is from the nearest of that site and its H. The O K edge is the absorption of X-rays by one O's 1s electron, in the dipole approximation, as the mean of three polarisations. The cell is made self-consistent, without spin, with a whole 1s electron or half of one taken from that O and from the cell, in the meta-GGA r²SCAN or LAK. With that density held, the empty levels are found at four special k-points. A line's energy is its level, plus the cost in total energy of the whole hole in the same functional, plus one constant for each method, which puts crystalline ZnO's highest peak at 537.6 eV, the median of seven published spectra, which span 1.1 eV. Lines are Gaussians, 1 eV wide at half height, and there are no vibrations or excitations of a second electron. Everything is for 528 to 548 eV. The edge is where the cross-section first reaches 0.25 Mb, the mean energy is weighted by it, and a peak is a maximum that stands out by 3% of the highest. An initial-state shift is the depth of r²SCAN's 1s level with no hole, less the mean in the perfect cell. For that, the levels of the half of the atoms that lie furthest from the defect are aligned with the perfect cell's. The O is the hydroxyl's, or at a vacancy the one within 4 Å whose level the vacancy changes most, up or down. It's compared with the O at the same site of the perfect film. A film's spectrum would be the mean over all its O. The initial-state shifts aren't corrected for the charged defect's periodic images or background. In, Ga and Zn count as bonded to O within 2.65, 2.35 and 2.5 Å, and to H within 2.45, 2.2 and 2.25, and H to O within 1.3.", "film's_making": "The film is modelled by 7 cubic, periodic and stoichiometric cells of 156 atoms, with no surface and no hydrogen of their own. A learned potential cooled each from a melt, at 30 K/ps from 1,900 to 700 K, at no pressure. Most compositions were cooled more slowly, but those like this one then tend to crystallise. 1 more of this film's cells was dropped for beginning to crystallise. r²SCAN relaxed the cells to zero pressure, though a cube keeps a shear stress of about 1 GPa, and aged them: it put a vacancy (neutral, and +2) or a proton at each O, or a hydride beside each metal atom, relaxed, undid that and relaxed again, and kept any form that was over 0.04 eV lower with no O–O or metal–metal bond. A wider search can still find lower ones. A sputtered or ALD film isn't made so, and its structure may differ.", "known_errors": "At three sites in r²SCAN with a whole hole, a 3×3×3 mesh in place of the four k-points changed the cross-section by 1% on average, and moved the edge and peaks by at most 0.1 eV, though a faint peak can come or go. No larger cell was tried, and no second code has repeated a spectrum.", "lab_check": "Six measured peaks of crystalline β-Ga₂O₃, In₂O₃ and Mg(OH)₂ were compared with our nearest ones. On the scale that we had fixed beforehand, from the highest peaks of ZnO and MgO, r²SCAN's with a whole hole were 1.0 eV off on average, or 30% of the peaks' spacing, which misses our bar of 15%. That matched different peaks of MgO, so after seeing the spectra we set the scale here on ZnO alone. On it the miss is 0.5 eV (15%) with a whole hole in either functional, which is no fresh test. Half a hole does as well on the oxides, but gives no separate first peak in the hydroxide. The heights weren't checked, and we found no measured spectrum of a film like these or of a defect.", "series": "O K edges: added H atoms in amorphous Ga–Zn oxide (Ga:Zn = 1:2)", "cell": {"name": "cell 2, site 131", "atoms_with_no_defect": "Ga24 Zn48 O84", "side_Å": 12.45, "film's_density_g/cm³": 5.14}, "charge": "+1", "hydrogen_is": "a hydroxyl", "atoms_within_4_Å_of_the_defect_or_described_below,_by_their_numbers_in_this_cell,_xyz_in_Å": "H 156: 0.00 0.00 0.00; O 122: -0.51 0.01 0.87; O 76: 0.78 0.19 -1.49; Ga 23: 0.20 -1.33 1.99; Zn 42: -2.45 0.02 0.49; Zn 60: -0.13 2.18 1.27; Zn 58: -1.02 0.11 -2.34; O 131: 1.56 -1.98 0.97; Zn 41: 2.13 -1.24 -1.39; O 138: -1.31 2.56 -0.24; Ga 9: 1.78 1.68 -1.92; O 142: -0.89 -2.97 -0.47; O 135: -2.80 0.07 -1.42; O 94: 1.89 1.96 1.63; O 84: 0.82 -0.46 3.47; Zn 37: 0.92 -3.56 -0.11; O 117: -1.32 1.80 3.00; O 107: -0.83 -1.59 -3.34; O 115: 3.73 -0.74 -0.12; O 110: -0.89 -2.73 2.50; Ga 1: -0.94 3.15 -1.98; Ga 20: 3.59 1.21 0.65; Ga 12: -1.54 -2.82 -2.14; O 144: -3.41 -1.69 0.72; O 78: -1.55 1.81 -3.09; O 123: 1.47 -2.92 -2.12; O 141: 3.21 2.04 -0.91; O 91: 0.88 3.28 -1.96; Ga 2: 3.29 -1.59 1.48", "about_this_form": ["The film doesn't go back once this defect is undone, so its changes include a lasting rearrangement."], "O": "atom 122", "is": "a hydroxyl's O", "neighbours_(and_how_many_O_each_metal_has)": "Ga at 1.88 Å (4 O), Zn at 1.98 Å (4 O), Zn at 2.24 Å (5 O); H at 1.003 Å", "from_the_defect_Å": 1.0, "in_the_perfect_film": "Ga at 1.79 Å (4 O), Zn at 1.87 Å (4 O), Zn at 1.93 Å (4 O)", "moved_from_there_Å": 0.2, "initial-state_shift_in_r²SCAN_eV": 1.27, "of_which_the_change_from_the_perfect_film_eV": 1.77, "absorption_in_the_perfect_film": {"cross-section_in_Mb_at_every_0.5_eV_from_528_eV": {"r²SCAN, whole hole": "0.00 0.00 0.00 0.00 0.00 0.01 0.03 0.08 0.16 0.30 0.46 0.60 0.74 0.85 0.98 1.05 0.97 0.96 0.95 0.84 0.73 0.71 0.70 0.67 0.64 0.61 0.51 0.43 0.39 0.36 0.33 0.34 0.38 0.38 0.38 0.36 0.32 0.29 0.29 0.30 0.33", "r²SCAN, half a hole": "0.00 0.00 0.00 0.00 0.01 0.03 0.06 0.12 0.20 0.28 0.37 0.48 0.60 0.74 0.91 0.95 0.98 1.08 1.11 1.02 0.95 0.92 0.91 0.91 0.89 0.80 0.67 0.58 0.52 0.44 0.43 0.46 0.46 0.47 0.46 0.40 0.35 0.33 0.33 0.35 0.39", "LAK, whole hole": "0.00 0.00 0.00 0.00 0.00 0.01 0.04 0.09 0.17 0.31 0.46 0.60 0.75 0.88 1.00 1.02 0.93 0.92 0.92 0.82 0.70 0.68 0.67 0.64 0.62 0.59 0.50 0.41 0.37 0.35 0.31 0.33 0.36 0.36 0.36 0.35 0.31 0.29 0.28 0.29 0.33"}, "peaks_in_eV_(and_Mb)": {"r²SCAN, whole hole": "535.4 (1.05), 544.2 (0.38)", "r²SCAN, half a hole": "536.9 (1.11), 544.6 (0.47)", "LAK, whole hole": "535.3 (1.03), 544.2 (0.36)"}, "edge_eV": {"r²SCAN, whole hole": 532.33, "r²SCAN, half a hole": 532.33, "LAK, whole hole": 532.29}, "mean_energy_eV": {"r²SCAN, whole hole": 538.67, "r²SCAN, half a hole": 539.05, "LAK, whole hole": 538.61}}, "absorption_with_the_defect": {"cross-section_in_Mb_at_every_0.5_eV_from_528_eV": {"r²SCAN, whole hole": "0.00 0.00 0.00 0.00 0.00 0.00 0.00 0.00 0.00 0.00 0.02 0.07 0.16 0.35 0.59 0.78 0.97 1.08 1.12 1.07 0.94 0.98 1.38 1.83 1.53 1.03 0.80 0.64 0.53 0.50 0.45 0.37 0.36 0.35 0.30 0.27 0.28 0.28 0.29 0.29 0.26", "r²SCAN, half a hole": "0.00 0.00 0.00 0.00 0.00 0.00 0.00 0.00 0.00 0.01 0.04 0.09 0.17 0.29 0.43 0.61 0.74 0.84 0.96 0.93 0.84 0.83 0.90 1.15 1.46 1.66 1.73 1.42 1.07 0.88 0.70 0.61 0.58 0.47 0.39 0.37 0.36 0.38 0.38 0.33 0.28", "LAK, whole hole": "0.00 0.00 0.00 0.00 0.00 0.00 0.00 0.00 0.00 0.00 0.02 0.06 0.15 0.32 0.55 0.75 0.96 1.13 1.15 1.08 0.96 0.98 1.32 1.78 1.51 0.97 0.75 0.63 0.53 0.49 0.45 0.38 0.34 0.35 0.31 0.27 0.26 0.27 0.28 0.29 0.27"}, "peaks_in_eV_(and_Mb)": {"r²SCAN, whole hole": "537.1 (1.12), 539.5 (1.84)", "r²SCAN, half a hole": "537.1 (0.97), 540.9 (1.74)", "LAK, whole hole": "536.8 (1.15), 539.6 (1.79)"}, "edge_eV": {"r²SCAN, whole hole": 534.27, "r²SCAN, half a hole": 534.34, "LAK, whole hole": 534.32}, "mean_energy_eV": {"r²SCAN, whole hole": 539.64, "r²SCAN, half a hole": 540.4, "LAK, whole hole": 539.63}}, "change_from_the_perfect_film_eV": {"edge": {"r²SCAN, whole hole": 1.94, "r²SCAN, half a hole": 2.01, "LAK, whole hole": 2.03}, "mean energy": {"r²SCAN, whole hole": 0.97, "r²SCAN, half a hole": 1.35, "LAK, whole hole": 1.02}}, "run_times": ["r²SCAN ground state, with core levels and field gradients, in VASP, 2 runs (156 to 157 atoms): 490 to 499 s each on 16 vCPUs (AMD EPYC, Intel Xeon).", "r²SCAN single point with a core hole, and its absorption at that density, in VASP, 2 runs (156 to 157 atoms): 1,441 to 2,578 s each on 16 vCPUs (AMD EPYC).", "r²SCAN single point with half a core hole, and its absorption at that density, in VASP, 2 runs (156 to 157 atoms): 1,540 to 1,826 s each on 16 vCPUs (AMD EPYC, Intel Xeon).", "LAK single point with a core hole, and its absorption at that density, in VASP, 2 runs (156 to 157 atoms): 1,445 to 1,859 s each on 16 vCPUs (AMD EPYC, Intel Xeon).", "LAK ground state, with core levels and field gradients, in VASP, 2 runs (156 to 157 atoms): 324 to 478 s each on 16 vCPUs (AMD EPYC, Intel Xeon)."]}